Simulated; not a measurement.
{"material": "amorphous Ge₁₇Se₈₃", "nominal_atomic_percent": {"Ge": 17.0, "Se": 83.0}, "how_its_cells_were_made": "A learned potential (a NEP) cooled 6 melts of about 100 atoms (starting temperature 1200 K) at 0.7 K/ps, under 0.3 GPa, and another, PET-MAD, annealed them. VASP, in r²SCAN+rVV10 without spin, then relaxed each glass's atoms and volume at 0 K. The melts were cooled under a load, which was chosen to bring six trial glasses near their measured densities. So fast a quench leaves more disorder than a real glass has, and the composition may really crystallise or unmix.", "cell": "Number 1 of 6. One cell's values scatter about the glass's.", "atoms_in_the_cell": {"Ge": 17, "Se": 83}, "structure": {"method": "A learned potential's quench, last relaxed in r²SCAN+rVV10 by our DFT code.", "cubic_cell_side_angstrom": 14.546, "positions_angstrom": {"Ge": [[7.42, 6.14, 10.85], [0.61, 0.13, 9.57], [5.52, 2.71, 4.51], [12.01, 7.32, 0.55], [5.47, 12.27, 7.12], [1.76, 4.77, 4.4], [13.62, 4.34, 7.11], [1.68, 10.75, 3.17], [12.94, 0.77, 12.28], [13.84, 9.58, 7.32], [2.47, 7.42, 1.98], [0.72, 6.69, 9.21], [8.66, 6.92, 14.0], [10.0, 14.49, 8.92], [3.8, 6.17, 10.62], [3.97, 13.43, 10.13], [10.61, 9.81, 8.79]], "Se": [[12.87, 3.8, 0.32], [2.26, 10.77, 11.79], [11.61, 3.13, 6.56], [10.26, 7.57, 9.5], [7.95, 7.21, 1.71], [13.62, 5.89, 14.02], [10.78, 6.06, 2.2], [4.6, 3.75, 6.45], [2.52, 5.22, 8.86], [1.64, 1.78, 10.93], [10.7, 1.5, 11.93], [12.48, 4.42, 2.5], [1.36, 5.35, 2.12], [2.04, 10.73, 0.82], [6.09, 2.2, 0.45], [9.99, 12.12, 14.31], [2.95, 12.61, 3.88], [5.59, 4.64, 10.7], [7.65, 11.66, 6.31], [2.54, 8.66, 3.99], [12.29, 8.36, 6.02], [5.08, 11.57, 3.59], [13.02, 9.12, 1.73], [6.5, 0.56, 5.02], [3.43, 14.13, 1.11], [10.55, 9.9, 6.39], [9.95, 13.06, 10.86], [14.04, 11.34, 3.99], [9.57, 1.91, 3.77], [6.02, 8.51, 1.4], [0.82, 2.74, 7.26], [1.31, 8.46, 7.74], [8.07, 7.06, 8.75], [4.53, 8.4, 10.15], [3.2, 12.86, 12.3], [8.11, 10.73, 14.27], [10.86, 9.77, 2.59], [12.61, 0.11, 0.0], [13.65, 13.47, 10.96], [4.09, 9.38, 12.23], [7.07, 7.81, 12.48], [14.43, 13.26, 0.39], [9.56, 2.14, 1.42], [2.19, 13.2, 8.57], [2.29, 6.07, 12.45], [5.67, 11.95, 9.48], [8.05, 0.72, 0.39], [8.83, 4.58, 13.65], [8.97, 11.18, 9.86], [10.67, 12.01, 2.04], [3.89, 10.56, 6.5], [6.34, 12.92, 2.15], [14.32, 5.75, 5.34], [4.66, 14.43, 6.41], [7.11, 4.13, 3.42], [6.23, 12.11, 14.47], [1.27, 0.36, 1.43], [9.96, 4.56, 7.42], [4.43, 0.99, 13.94], [5.52, 8.91, 6.92], [1.97, 2.41, 4.32], [1.18, 8.59, 0.34], [9.25, 4.72, 11.36], [3.84, 5.64, 5.3], [13.14, 5.68, 9.02], [14.0, 0.86, 7.61], [7.06, 0.66, 10.41], [11.47, 0.49, 4.05], [14.16, 2.73, 11.65], [9.62, 6.01, 5.58], [7.82, 0.38, 8.1], [10.57, 8.18, 13.43], [4.55, 6.66, 1.18], [11.0, 1.99, 9.64], [7.06, 9.58, 5.31], [11.49, 13.35, 7.46], [7.38, 5.83, 5.05], [0.84, 7.6, 11.43], [12.88, 10.09, 9.45], [4.84, 1.15, 10.07], [0.01, 11.63, 6.25], [10.67, 13.21, 5.26], [3.8, 2.59, 2.86]]}}, "density": {"method": "The volume that VASP's r²SCAN+rVV10 gave after the learned potential's quench.", "known_error": "It was about 4% under the measured density in 32 chalcogenide glasses and films.", "g_per_cm3": 4.2}, "thermal_conductivity": {"method": "Calculated by the harmonic theory of Allen and Feldman, in r²SCAN+rVV10 without spin, by our plane-wave PAW DFT code. That relaxed the cell's atoms again at its volume, to 0.003 eV/Å, and found its force constants by perturbation theory, at 300 eV and Γ. They were interpolated to 4×4×4 wavevectors, with the long-ranged forces of the Born charges. A mode's diffusivity sums its couplings to the others by the heat flux, and we gave that sum's delta function a Gaussian's standard deviation of 0.37 meV, which is four spacings of the lower half of the modes. The modes have Bose–Einstein statistics, and the structure is frozen at every temperature. Anharmonicity, the long free paths of sound waves, any electrons' heat and a film's interfaces are left out.", "known_error": "It usually reads low, and it failed its check on changes. For about 35 chalcogenide glasses and films at room temperature, it gave a median of about 0.75 of the measured value, and 0.6 to 1.15 for eight in ten. Most bulk selenides read about 0.7, as did Ge₂Sb₂Te₅, the best-measured film, while one laboratory's films and two Te-rich glasses mostly read high. It followed the changes among bulk Ge–Ga–Se glasses, but among like tellurides it did worse than assuming none. Other temperatures are unchecked, and many such glasses soften or crystallise below 600 K.", "at_300_k_w_per_m_k": 0.131, "along_x_y_and_z_at_300_k_w_per_m_k": [0.17, 0.112, 0.112], "by_temperature_w_per_m_k": {"100 K": 0.119, "150 K": 0.126, "200 K": 0.129, "250 K": 0.13, "300 K": 0.131, "400 K": 0.132, "500 K": 0.133, "600 K": 0.133}}, "dielectric_response": {"method": "Perturbation theory in r²SCAN+rVV10 by our DFT code, on one shifted k-point, with the ions' part from the harmonic modes at Γ. One soft mode can dominate that part in a cell.", "known_error": "These weren't checked against measurements, and defect levels in a quenched cell's gap can inflate them. In 99 chalcogenide cells the electronic constant was a median 6% above that of a method in VASP, and the static one 9%.", "electronic_dielectric_constant": 6.5, "static_dielectric_constant": 7.95, "mean_born_charges_e": {"Ge": 2.35, "Se": -0.48}}, "run_times": ["r²SCAN+rVV10 relaxation, perturbation theory with a field and Allen–Feldman sums in our DFT code (100 atoms): 1,018 s on 16 vCPUs (AMD EPYC)."]}